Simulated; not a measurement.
{"formula": "CaAgP", "space_group": "P-62m", "property": "surface energy and work function", "of": {"face": "(1 0 -1 0)", "terminations": ["CaAgP, with Ag at 1.53 Å beneath it as cut", "Ag, with P at 0.50 Å beneath it as cut"]}, "method": {"name": "r²SCAN on a slab", "program": "dft", "known_error": "In our r²SCAN tests, work functions were 0.2 eV too low on average and up to 0.7 (37 faces of 16 crystals), and five elements' mean surface energies within 21% of measurement; compounds' are untested."}, "notes": ["The surface stress is rough: in our test on one face of a metal, it went from 0.8 to 1.9 N/m with the mesh and the thickness.", "The slab's two sides differ, so its energy and stress are their means, and any pair of numbers is in the order of the terminations.", "The slab is bare and stoichiometric. A learned potential (PET-OMat) chose its cut and starting positions, from which r²SCAN relaxed it, with its middle held. A reconstruction may have been missed, and no other thickness was tried."], "caution": "The crystal's structure or ground state is in some doubt; see the notes after the results.", "structure": {"cell": {"a": 7.031, "c": 4.184}, "sites": [["Ca", "3f", 0.4119, 0, 0], ["Ag", "3g", 0.7482, 0, 0.5], ["P", "1a", 0, 0, 0], ["P", "2d", "1/3", "2/3", 0.5]], "relaxed_in": "r²SCAN", "starting_structure": "a measured one from the Crystallography Open Database", "slab": {"atoms": 27, "thickness_A": 18.3, "surface_cell": {"a": 4.18, "b": 7.03, "gamma": 90.0}}}, "values": {"mean_surface_energy_J_per_m2": 1.1, "work_function_eV": [3.0, 3.56], "mean_tensile_surface_stress_averaged_over_directions_N_per_m": 0.1, "outer_atoms_move_out_from_slab_middle_A": [{"Ca": -0.05, "Ag": -0.2, "P": -0.05}, {"Ag": -0.27}]}, "ground_state": {"method": "r²SCAN", "program": "dft", "energy_above_hull_meV_per_atom": 0, "magnetic_order": "none"}, "notes_on_the_results": {"notes": ["The cut breaks 13.6 Ca–Ag (3.28 Å), 10.2 Ag–P (2.68 to 2.74 Å), 10.2 Ca–P (2.90 to 2.98 Å) and 6.8 Ag–Ag (3.07 Å) bonds per nm², for the two new faces together.", "Another cut of this face gives 1.04 J/m².", "The remaining notes are on the crystal's structure and ground state.", "The ground state's bands, in r²SCAN, touch or overlap only slightly, and that functional can close a real gap."]}, "run_times": {"this_property": ["The learned potential PET-OMat, first guess at the structure, which DFT may not use (9 atoms): 9 s on 4 vCPUs (AMD EPYC).", "The learned potential PET-OMat, screening and relaxations of candidate slabs, 3 runs (at most 128 atoms): from 57 s (1 face) to 4.8 min (11 faces) on 16 vCPUs (AMD EPYC), summing to 6.9 min.", "r²SCAN relaxation in a fixed cell, 5 runs (cell with vacuum): from 37 s (27 atoms, 27 k-points, 5 steps) to 2.8 min (54 atoms, 15 k-points, 7 steps) on 16 vCPUs, summing to 7.3 min.", "r²SCAN single point, 7 runs: from 74 s (27 atoms, 65 k-points, cell with vacuum) to 3.4 min (54 atoms, 56 k-points, cell with vacuum) on 16 vCPUs (Intel Xeon), summing to 13 min.", "r²SCAN single point, 3 runs (9 atoms): from 2.8 min (1,144 k-points) to 2.9 min (1,235 k-points) on 4 vCPUs (Intel Xeon), summing to 8.5 min.", "r²SCAN single point with band energies (36 atoms, 49 k-points, bands at 13 k-points, cell with vacuum): 3.0 min on 16 vCPUs (Intel Xeon).", "Together these used 8.6 vCPU-hours.", "These runs were for 5 cuts of its faces together."]}}